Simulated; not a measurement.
{"formula": "Hf4NiGe4", "space_group": "C2/m", "property": "optical response and colour of a metal", "method": {"name": "r²SCAN", "program": "dft", "known_error": "In our tests on 21 metals, its reflectance near 633 nm missed the measured one by 4 percentage points in the median, but by 19 to 28 in copper, TiN and AuAl₂, and in an earlier test by 38 in VN."}, "notes": ["The spectrum is that of independent particles, without local fields or spin–orbit coupling. The free electrons' damping isn't calculated, but taken as 0.1 eV. The transitions between bands are smeared by 0.1 eV, and their lifetimes, which would smooth peaks and dips, are left out.", "A reflectance is a flat surface's at normal incidence, and the colour is that of its mirror reflection in daylight. They and ε are means over polarisations. The film is free-standing and has that mean ε, and the sunlight is AM1.5G. The sphere is far smaller than the wavelength, and a value for a range is a mean over photon energy.", "The lowest plasmon is taken as the first energy at which ε₁ rises through zero with an ε₂ under 2, or under 5 if that zero is sharp. The strongest peak of energy loss can lie far higher. Over 8 eV ε₁ often grazes zero, so the plasmon can be many eV wide, and another zero could have counted. Its energy hasn't been tested against measurement."], "structure": {"cell": {"a": 9.87, "b": 3.751, "c": 8.854, "beta": 109.73}, "sites": [["Hf", "4i", 0.1042, 0, 0.3787], ["Hf", "4i", 0.2482, 0, 0.8481], ["Ni", "2a", 0, 0, 0], ["Ge", "4i", 0.3758, 0, 0.3867], ["Ge", "4i", 0.4651, 0, 0.1448]], "relaxed_in": "r²SCAN", "starting_structure": "a calculated one, made by putting other elements into a structure from the Materials Project or the Crystallography Open Database and relaxing it with the learned potential PET-OMat"}, "values": {"unscreened_plasma_energy_of_free_electrons_eV": 3.12, "least_unscreened_plasma_energy_over_polarisations_eV": 3.01, "polarisation_of_plasmon_and_onset": "none, as they are those of the mean ε", "lowest_plasmon_eV": 18.64, "interband_onset_eV": null, "reflectance_percent": {"450 nm": 45, "550 nm": 48, "633 nm": 50, "650 nm": 50}, "permittivity_at_633_nm": {"ε1": 5.2, "ε2": 20}, "interband_ε2": {"0.5 eV": 41, "0.75 eV": 37, "1 eV": 26, "1.25 eV": 23, "1.5 eV": 24, "2 eV": 19, "3 eV": 14, "5 eV": 13}, "colour_CIELAB": {"L*": 75, "a*": 0, "b*": 3, "C*": 3}, "sunlight_absorbed_by_an_opaque_piece_percent": 49, "daylight_through_a_10_nm_film_percent": 25, "width_of_hyperbolic_range_eV": 0.0, "absorption_of_a_small_sphere_in_water_um2_per_um3": {"400 to 700 nm": 13, "700 to 1350 nm": 5.1}, "mean_interband_ε2_from_800_to_2500_nm": 29}, "ground_state": {"method": "r²SCAN", "program": "dft", "energy_above_hull_meV_per_atom": 43, "magnetic_order": "none"}, "notes_on_the_results": {"notes": ["The free electrons' plasma energy is 3.12 eV (3.3 along b, 3.0 along a and 3.0 perpendicular to the ab plane). The mean ε₁ first rises through zero at 0.54 eV, but with an ε₂ of 46 that is too damped to count as a plasmon. The lowest zero that is sharp, or has little loss, is the plasmon at 18.64 eV.", "The mean ε₂ of the transitions between bands is already over 1 at 0.3 eV, the lowest energy that is looked at, so no onset is given. A clear window, in which it stays under 1 just above the plasmon, is looked for only where the plasmon lies under 5 eV.", "At 633 nm, depending on the polarisation, the reflectance runs from 47 to 52%, a contrast of 5 points.", "The absorption of a small sphere of it in water has no strong, clear peak between 0.5 and 5 eV, but rises to 35 μm² per μm³ by 5 eV. The sphere's plasmon needs ε₁ near −3.5 and a small ε₂.", "From 5.07 eV to 5.71 eV, ε₁ is negative for one polarisation and positive for another, and that is the widest of several such stretches. But to count as hyperbolic it has to be larger in size than ε₂ in both, and no such range is 0.05 eV wide. Within that stretch it comes nearest at 5.32 eV, where ε is −1.5 + 13i at 9° from c and 1.7 + 13i nearly perpendicular to the bc plane."]}, "run_times": {"this_property": ["r²SCAN single point with independent-particle optics (9 atoms, 400 k-points, 100-point k-mesh for the optics, 161 bands, k·p interpolation between the k-points): 2.0 min on 4 vCPUs (AMD EPYC)."]}}